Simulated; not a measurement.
{"formula": "Sn2MoF8", "space_group": "P-1", "property": "electric field gradients and quadrupole couplings", "method": {"name": "r²SCAN+U+rVV10 (U = 2.7 eV on Mo)", "program": "dft", "known_error": "In our tests on 74 crystals, none a known magnet or with a U, 83 quadrupole couplings lay typically 10% from the measured ones, but small ones can be far off, and in four salts with nearly degenerate d orbitals Fe's Mössbauer splittings were mostly 1.6 to 3 times too large."}, "notes": ["The gradients are for atoms at rest. Vzz is the tensor's principal value of largest size. A coupling is the size of eQVzz/h, for the isotope's tabulated quadrupole moment Q (Stone, IAEA, INDC(NDS)-0833, 2021). A site's number counts its element's sites in the structure's order.", "Spin–orbit coupling is left out, which can move the gradients at and beside Sn. In our tests it moved some heavy elements' by next to nothing, and Bi's in Bi₂Se₃ by over half.", "The gradients are those of the magnetic state, whose order, uneven filling of the orbitals or slight distortion can give a site a gradient or an asymmetry that the structure's symmetry forbids. Where it makes a site's atoms differ, the largest is given. An NQR line leaves out the hyperfine field of that order, which would split it.", "The remaining notes are on the crystal's structure and ground state.", "r²SCAN+U+rVV10 can choose the wrong magnetic order, or give one to a crystal that really has none.", "With a U, an order of the d orbitals can distort a crystal far more than it really does."], "caution": "The crystal's structure or ground state is in some doubt; see the notes after the results.", "structure": {"cell": {"a": 5.09, "b": 5.304, "c": 6.807, "alpha": 74.56, "beta": 70.3, "gamma": 87.02}, "sites": [["Sn", "2i", 0.3154, 0.3974, 0.3339], ["Mo", "1a", 0, 0, 0], ["F", "2i", 0.1085, 0.7044, 0.5095], ["F", "2i", 0.1707, 0.6501, 0.0801], ["F", "2i", 0.2403, 0.1407, 0.1182], ["F", "2i", 0.2859, 0.0992, 0.7183]], "relaxed_in": "r²SCAN+U+rVV10 (U = 2.7 eV on Mo)", "starting_structure": "a calculated one from the Alexandria database"}, "values": {"sites": {"Sn": {"Vzz_1e21_V_per_m2": -23.1, "asymmetry": 0.13}, "Mo": {"Vzz_1e21_V_per_m2": -11.0, "asymmetry": 0.39, "Vzz_axis": "towards a neighbouring F", "isotope": "95Mo", "quadrupole_coupling_size_MHz": 5.87, "highest_NQR_line_MHz": 1.71}, "F1": {"Vzz_1e21_V_per_m2": 7.67, "asymmetry": 0.52}, "F2": {"Vzz_1e21_V_per_m2": 11.2, "asymmetry": 0.22}, "F3": {"Vzz_1e21_V_per_m2": 9.71, "asymmetry": 0.58}, "F4": {"Vzz_1e21_V_per_m2": 7.14, "asymmetry": 0.67}}}, "ground_state": {"method": "r²SCAN+U+rVV10", "program": "dft", "energy_above_hull_meV_per_atom": 75, "magnetic_order": "ferromagnetic", "kind_of_order_is_decided_in_this_method": false}, "notes_on_the_results": {"notes": ["By Löwdin's projections, Mo's d orbitals hold 3.76 electrons, and dxy + dx²−y² − (dxz + dyz)/2 − dz² is −0.63, with z along the axis of Vzz. These counts move charge from anions to cations, so they compare only between sites with like neighbours, and to about 0.03 electron. A positive imbalance makes Vzz more positive, but uneven p orbitals, which aren't counted, often outweigh it.", "The remaining notes are on the crystal's structure and ground state.", "The crystal's relaxation began in space group C2/m with 11 atoms in the primitive cell, and didn't keep that symmetry.", "Started from a learned potential's guess instead, DFT relaxes the crystal into another form, with space group P-1 and 14.43 Å³ per atom, which is 14 meV per atom lower, and which the energy above the hull doesn't count.", "The magnetic order is undecided, since the lowest states are too close to rank with confidence.", "The gap depends on the order: in r²SCAN+U+rVV10 and on the same k-points, another state, with opposed spins and no net moment, has a gap that is 0.16 eV wider.", "The electrons with a U may settle in several states, and this is the lowest that a search found in this cell.", "The gap in r²SCAN+U+rVV10 may be too narrow, but a U on Mo or W can also open a gap in a crystal that is really a metal."]}, "run_times": {"this_property": ["r²SCAN+U+rVV10 single point with electric field gradients (11 atoms, 240 k-points, spin-polarised): 21 s on 16 vCPUs (AMD EPYC).", "r²SCAN+U+rVV10 single point (11 atoms, 240 k-points, spin-polarised): 33 s on 16 vCPUs (AMD EPYC).", "Together these used 14 vCPU-minutes."]}}